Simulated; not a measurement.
{"formula": "NiPdSi2", "space_group": "P2_1/m", "property": "barrier to an atom's migration", "of": {"atom": "Si", "mechanism": "interstitial", "path": "the easiest"}, "method": {"name": "a search for hops in the learned potential PET-MAD, which gave no path to be calculated in r²SCAN", "program": "UPET 0.3.1 and ASE 3.30", "known_error": "For self-interstitials in our tests, plain r²SCAN was within 0.06 eV of the measured barrier in four pure metals, and 0.8 eV above it in platinum."}, "notes": ["The search ran in the learned potential PET-MAD, in a supercell of 64 atoms that repeats every 10.4 Å, with the crystal's lattice held. The interstitial and its saddles were then relaxed again in a cell of 320 atoms (15.9 Å), whose energies are given.", "Within one search, any second potential only recalculates the energies, with no atom moved, and its figures aren't given here."], "caution": "The crystal's structure or ground state is in some doubt; see the notes after the results.", "values": {"barrier_eV": null}, "structure": {"cell": {"a": 5.359, "b": 3.41, "c": 5.86, "beta": 90.45}, "sites": [["Ni", "2e", 0.0071, 0.25, 0.3098], ["Pd", "2e", 0.5031, 0.25, 0.1958], ["Si", "2e", 0.1587, 0.25, 0.9208], ["Si", "2e", 0.704, 0.25, 0.578]], "relaxed_in": "r²SCAN", "starting_structure": "an ordered model of a disordered alloy, made by putting other elements into a structure from the Materials Project or the Crystallography Open Database and relaxing it with the learned potential PET-OMat"}, "ground_state": {"method": "r²SCAN", "program": "dft", "energy_above_hull_meV_per_atom": 38, "magnetic_order": "none"}, "notes_on_the_results": {"notes": ["No barrier is given, since in the learned potential PET-MAD the extra Si takes a site of Ni and pushes that atom out, which would then move on in its place.", "The interstitial can rest in several forms. The lowest turned up only along one of the paths, and is at (0.01, 0.25, 0.26), with 1 Ni at 2.29 Å and 6 Si at 2.32 to 2.64 Å (1 atom of Ni has moved 2.1 Å). Form A, which is 0.87 eV higher, is at (0.30, 0.25, 0.60), with 3 Ni at 2.30 to 2.40 Å, 4 Si at 2.32 to 2.38 Å and 3 Pd at 2.44 to 2.60 Å. Form B, which is 1.28 eV higher, is at (0.00, 0.07, 0.67), with 3 Ni at 2.09 to 2.39 Å and 3 Si at 2.22 to 2.40 Å (1 atom of Ni has moved 1.0 Å). Form C, which is 1.34 eV higher, is at (0.19, 0.75, 0.08), with 4 Si at 2.26 to 2.33 Å, 3 Pd at 2.39 to 2.50 Å and 3 Ni at 2.40 to 2.44 Å. Form D, which is 1.42 eV higher, is a pair of Si atoms 2.41 Å apart that share one Si1 site.", "Energies are counted from the interstitial's lowest form. The interstitial's lowest hops are one from form A to form A, in which 2 atoms move together, by 1.99 and 1.98 Å, with its saddle at 1.45 eV (1.14 in the smaller cell); one from form C to form C, of 2.80 Å, at 1.53 eV in the smaller cell; one from form B to form D, in which 2 atoms move together, by 2.64 and 1.51 Å, at 1.54 eV; one from form C to form D, in which 2 atoms move together, by 2.46 and 1.25 Å, at 1.56 eV in the smaller cell; one from form A to form B, of 2.47 Å, at 1.58 eV in the smaller cell. A saddle that is given only for the smaller cell couldn't be followed into the larger. Of 40 candidate hops, 23 were followed to a saddle.", "As the potential relaxes them, without DFT, the hops that it followed to a saddle cross the crystal along b at 1.45 eV, which fails a check and may be far off. That figure doesn't count as a value. Every barrier, place, length and energy here, but the perfect crystal's, comes from structures that the learned potential relaxed and DFT didn't.", "In hindsight, the atoms don't move in step in the hops whose moves are 1.99 and 1.98 Å; and 2.64 and 1.51 Å; and 2.46 and 1.25 Å, though they're said to move together. At the top of each path, at least one of them has under a third of the fastest one's pace, for the length of its move.", "The remaining notes are on the crystal's structure and ground state.", "Another structure of this formula, one from the Materials Project in space group Pmc2_1, lies 9 meV per atom below the crystal."]}, "run_times": {"this_property": ["The learned potential PET-MAD, relaxations and nudged elastic bands for an interstitial's hops (65 atoms, at least 23 paths, minima and saddles relaxed again with 321 atoms): 1.7 h on 16 vCPUs (AMD EPYC)."]}}